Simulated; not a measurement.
{"formula": "NpPS4", "space_group": "I4_1/acd", "property": "Bader charges", "method": {"name": "r²SCAN, with Bader's analysis of the density", "program": "our DFT code", "known_error": "In our tests on over 100 crystals, our DFT code's and VASP's mean charges of an element differed by 0.01 e in the median, and by about 0.3 e at most, in perchlorates, where our DFT code's match a calculation with all the electrons."}, "notes": ["A Bader charge is not an oxidation state: in a salt it's usually smaller, and in an alloy it also counts how the atoms share the space.", "Our own script averages the atoms' charges, and gives any maximum of the density on a bond between two like atoms of a non-metal or metalloid to those atoms.", "The values leave out spin–orbit coupling.", "The remaining notes are on the crystal's structure and ground state.", "A partly filled 5f shell has several states in r²SCAN, and a calculation can end in one that is up to 0.1 eV per atom above the lowest, with another gap and another ranking of the magnetic orders.", "The ground state's moments on neptunium are the spins alone, without the orbital moments that spin–orbit coupling brings. The real moments on neptunium, and their order, may be quite different, or they may vanish.", "r²SCAN puts the filled 5f levels of neptunium too high and the empty ones too low, so the real gap may be much wider than r²SCAN's.", "With spin–orbit coupling a gap in r²SCAN is usually too narrow, so it needn't be nearer the real one than the gap without.", "r²SCAN can choose the wrong magnetic order, or give one to a crystal that really has none."], "caution": "The crystal's structure or ground state is in some doubt; see the notes after the results.", "structure": {"origin_choice": 2, "cell": {"a": 10.973, "c": 19.308}, "sites": [["Np", "8a", 0, 0.25, 0.375], ["Np", "8b", 0, 0.25, 0.125], ["P", "16e", 0.0369, 0, 0.25], ["S", "32g", 0.0666, 0.0026, 0.8376], ["S", "32g", 0.0922, 0.6146, 0.9976]], "relaxed_in": "r²SCAN", "starting_structure": "a measured one from the Crystallography Open Database"}, "values": {"mean_charges_e": {"Np": 1.95, "P": 1.63, "S": -0.89}, "mean_basin_volumes_Å3": {"Np": 21.3, "P": 10.0, "S": 28.5}}, "ground_state": {"method": "r²SCAN", "program": "our DFT code", "energy_above_hull_meV_per_atom": 0, "magnetic_order": "antiferromagnetic"}, "notes_on_the_results": {"notes": ["The remaining notes are on the crystal's structure and ground state.", "In its magnetic order, a distortion shifts atoms by up to 0.04 Å, which is averaged out in the structure that is given.", "The ground state's band edges weren't searched for again with spin–orbit coupling, so its gap with that may be too wide."]}, "run_times": {"this_property": ["Our DFT code, r²SCAN single point with Bader charges (48 atoms, 32 k-points, spin-polarised): 30 min on 16 vCPUs (Intel Xeon)."]}}